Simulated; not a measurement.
{"formula": "Sr4N2ICl", "space_group": "R-3m", "property": "effective masses", "method": {"name": "r²SCAN+rVV10 without spin–orbit coupling or phonons, as the bare bands' conductivity masses, averaged over each edge's carriers at 300 K", "program": "The DFT code and BoltzTraP2 26.3.1", "known_error": "We have no test on bands as narrow as its holes', whose masses depend strongly on the functional, and whose real carriers often hop as small polarons, while in our tests the electrons' masses of 12 semiconductors were 8% off HSE06's."}, "notes": ["A carrier's mass is the harmonic mean over directions.", "The distance to the next band is the least at one k-point, among the states within 0.1 eV of the edge.", "Values are capped at 50 mₑ. A heavier mass is only rough, and the interpolation's noise can make it far too light.", "Coordinates of k are in the reciprocal axes of the conventional cell.", "The remaining notes are on the crystal's structure and ground state.", "The gap in r²SCAN+rVV10 is typically 20 to 30% too narrow, by our tests."], "values": {"electron_mass_mₑ": 0.53, "electron_masses_by_direction_mₑ": {"in the ab plane": 0.52, "along c": 0.58}, "electron_density_of_states_mass_mₑ": 1.3, "effective_density_of_conduction_states_at_300_K_per_cm3": 3.6e+19, "conduction_bottom_at": "zone-boundary point k = (0, 0.5, 1)", "distance_to_the_next_conduction_band_eV": 0.49, "hole_mass_mₑ": 13, "hole_masses_by_direction_mₑ": {"in the ab plane": 9.6, "along c": "over 50"}, "hole_density_of_states_mass_mₑ": 26, "effective_density_of_valence_states_at_300_K_per_cm3": 3.3e+21, "valence_top_at": "zone-boundary point k = (0, 0.5, 1)", "distance_to_the_next_valence_band_eV": 0.0}, "structure": {"cell": {"a": 3.935, "c": 44.026}, "sites": [["Sr", "6c", 0, 0, 0.1182], ["Sr", "6c", 0, 0, 0.3914], ["N", "6c", 0, 0, 0.2451], ["I", "3a", 0, 0, 0], ["Cl", "3b", 0, 0, 0.5]], "relaxed_in": "r²SCAN+rVV10", "starting_structure": "a calculated one, made by putting other elements into a structure from the Materials Project or the Crystallography Open Database and relaxing it with the learned potential PET-OMat"}, "ground_state": {"method": "r²SCAN+rVV10", "program": "dft", "energy_above_hull_meV_per_atom": 4, "magnetic_order": "none"}, "notes_on_the_results": {"notes": ["Holes, whose edge lies at the zone-boundary point k = (0, 0.5, 1): 9.57 mₑ in the ab plane and 65 along c, with a harmonic mean of 13.4. Their density-of-states mass, with all bands and valleys, is 25.8 mₑ. At the edge's own wavevector, the next band lies 0.01 eV lower. Among the states within 0.1 eV of the edge, that vertical distance falls to zero."]}, "run_times": {"this_property": ["r²SCAN+rVV10 single point with band energies (8 atoms, 64 k-points, bands at 33 k-points): 10 s on 4 vCPUs (Intel Xeon).", "r²SCAN+rVV10 single point with band energies, 5 runs (8 atoms, 64 k-points): from 10 s (bands at 252 k-points) to 16 s (bands at 195 k-points) on 16 vCPUs (Intel Xeon), summing to 64 s.", "BoltzTraP2, band interpolation and Boltzmann transport (8 atoms, 8 bands, 541 irreducible k-points): 19 s on 4 vCPUs (Intel Xeon).", "Together these used 19 vCPU-minutes."]}}